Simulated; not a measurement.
{"formula": "Sr2Cu3O4Cl2", "space_group": "I4/mmm", "property": "orbital make-up of the electronic states", "method": {"name": "r²SCAN+U (U = 3 eV on Cu), with Löwdin's projections of the states", "program": "our DFT code", "known_error": "In our tests on eleven compounds of Cr to Ni, VASP's U, which acts on other orbitals than our DFT code's, gave the d states 1 to 9 points more of the valence edge, in one made the lowest empty state another band's, and moved the d states' centre up by up to 0.4 eV and the anion's p down by up to 0.6 in the five where those were compared, while another choice of orbitals often changes a share by 10 to 60% of itself."}, "notes": ["Our DFT code projects the states on free atoms' orbitals, made orthogonal by Löwdin's method, and our own script averages over energy, so counts and shares are approximate.", "A shell's centre is the mean energy of the middle 80% of its filled states, over all its element's atoms, and its marks are the means around their 10% and 90% points. Its count includes its share of the bonds, so a formally empty shell has one too.", "What a shell has below the lowest energy that is counted, as in the 2s bands of N, O and F, is left out, so its count can be short.", "Energies are from the valence-band top, and states are counted down to −12 eV. A shell may have gaps between its marks, so its centre is a mean and needn't be a level. Weight in a distant band can pull a mark far out, and the centre too.", "The U lowers the filled states of the shell that it acts on and raises the empty ones, so these figures depend on its size.", "The shares of the highest filled and the lowest empty state are means over any states that are degenerate with them. Those within 0.3 eV can differ, since a flatter band nearby can outweigh that state.", "The rest of the states lies in shells that aren't named, such as most elements' outer s, or in no orbital, as between the atoms. Most metals' empty p shells aren't projected on, so their neighbours' counts and shares take in part of that weight.", "The empty d shell of Sr is projected on for the shares, and not for the counts.", "The d shell of Sr is wide enough to take in part of the neighbours' states, so its weight in the filled states can be too high.", "The remaining notes are on the crystal's structure and ground state.", "In our tests on ten oxides and oxychlorides of divalent Cu, the gap in r²SCAN with a U missed measured ones by 0.4 eV on average, and was from 1.0 too narrow to 0.4 too wide.", "r²SCAN+U can choose the wrong magnetic order, or give one to a crystal that really has none."], "caution": "The crystal's structure or ground state is in some doubt; see the notes after the results.", "structure": {"cell": {"a": 5.459, "c": 12.688}, "sites": [["Sr", "4e", 0, 0, 0.3622], ["Cu", "2a", 0, 0, 0], ["Cu", "4c", 0, 0.5, 0], ["O", "8h", 0.2518, 0.2518, 0], ["Cl", "4d", 0, 0.5, 0.25]], "relaxed_in": "r²SCAN+U (U = 3 eV on Cu)", "starting_structure": "a measured one from the Crystallography Open Database"}, "values": {"filled_shells": {"Cu 3d": {"electrons_per_atom": 9.2, "centre_eV": -4.14, "lower_mark_eV": -6.2, "upper_mark_eV": -2.1}, "O 2p": {"electrons_per_atom": 5.3, "centre_eV": -3.32, "lower_mark_eV": -6.3, "upper_mark_eV": -1.3}, "Cl 3p": {"electrons_per_atom": 5.8, "centre_eV": -3.6, "lower_mark_eV": -4.4, "upper_mark_eV": -2.7}}, "shares_within_0.3_eV_of_the_valence_band_top_percent": {"O 2p": 75, "Cu 3d": 21, "Sr 4d": 2, "the rest": 2}, "shares_within_0.3_eV_of_the_conduction_band_bottom_percent": {"Cu 3d": 68, "O 2p": 17, "Cl 3p": 1, "Sr 4d": 1, "the rest": 14}, "shares_of_the_highest_filled_state_percent": {"O 2p": 77, "Cu 3d": 20, "Sr 4d": 1, "the rest": 2}, "shares_of_the_lowest_empty_state_percent": {"Cu 3d": 70, "O 2p": 12, "Cl 3p": 1, "Sr 4d": 1, "the rest": 16}, "other_spins_edge_below_the_valence_band_top_eV": 0.58, "other_spins_edge_above_the_conduction_band_bottom_eV": 0.03, "top_and_bottom_have_opposite_spins": false}, "ground_state": {"method": "r²SCAN+U", "program": "our DFT code", "energy_above_hull_meV_per_atom": 18, "magnetic_order": "ferrimagnetic", "kind_of_order_is_decided_in_this_method": false}, "notes_on_the_results": {"notes": ["The remaining notes are on the crystal's structure and ground state.", "The magnetic order is undecided, since the lowest states are too close to rank with confidence.", "The electrons with a U may settle in several states, and this is the lowest that a search found in this cell."]}, "run_times": {"this_property": ["Our DFT code, r²SCAN+U single point with density of states, 2 runs (11 atoms, 6×6×6 k-mesh, 11×11×11 k-mesh for the density of states, spin-polarised): 39 to 42 s each on 16 vCPUs (AMD EPYC).", "Of these, the runs added for the analysis of the shells (methods run: r²SCAN+U) used 11 vCPU-minutes.", "Of these, the runs added for the analysis of the band edges (methods run: r²SCAN+U) used 10 vCPU-minutes.", "A calculation may also rest on runs that weren't added for it."]}}